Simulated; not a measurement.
{"property": "adsorption energy", "adsorbate": "SiMe2(NMe2)2", "adsorbate_name": "bis(dimethylamino)dimethylsilane", "adsorbate_formula": "C6H18N2Si", "surface": "bare amorphous InGaZnO₄", "definition": "The energy of the slab with one adsorbate, less those of the relaxed clean slab and the free adsorbate, so that a negative one means binding. It has no zero-point, thermal or spin–orbit term.", "method": "Plane-wave PAW DFT, with a dipole correction and Gaussian smearing of 0.01 eV, extrapolated to none. r²SCAN+rVV10 relaxed the slabs at a cutoff of 570 eV with the Γ point. rev-vdW-DF2, RPBE-D3, HSE06-D3 and ωB97M-V are self-consistent single points on those structures, at 510 eV (570 for ωB97M-V). D3 is the dftd3 library's, with zero damping for RPBE and Becke–Johnson damping for HSE06. The free adsorbate is in a box, at Γ, relaxed from a conformer that the learned potential OrbMol chose. The DFT code's cutoffs are the middle of a smooth edge, and its single points have its search for lower electronic states. The slab's runs have no spin, and that with the adsorbate was tested for a magnetic state.", "slab": "The slab was cut from a glass that the learned potential PET-MAD-S 1.6 quenched from the melt, and that r²SCAN+rVV10 relaxed to zero stress. Its lower part is held, and carries three split water molecules. That potential placed the water, and annealed the slab, and r²SCAN+rVV10 then chose among several forms. Its cell has 51 O, 12 Zn, 12 In, 12 Ga and 6 H, and one adsorbate on one side, which is 0.86 per nm².", "search": "The learned potential PET-MAD with D3 and another learned potential proposed poses from 240 starts and 48 further moves. DFT took a few steps in 10 trials, and went on to relax 4. The search was for the whole molecule, and didn't look for its reactions, whose products may lie much lower. Starts were put in contact, so a barrier may lie between the gas and a structure here.", "known_errors": "Against 25 measured energies of small molecules on bare MgO, TiO₂ and ZnO, r²SCAN+rVV10 passed our check. It missed them by 0.12 eV on average (20% of their mean), always binding too strongly, and changes between like cases by 0.08 eV (23%). The other methods' errors in the energies were 9% in rev-vdW-DF2, 17% in RPBE-D3, 24% in HSE06-D3 and 19% in ωB97M-V. None of those adsorbates had Si, so this case counts as unchecked. In 76 adsorptions of molecules on silicon and, less often, its oxide and nitride, mostly weak ones, the mean differences from our values corrected to CCSD(T) were 8% (0.05 eV) for r²SCAN+rVV10, 10% for rev-vdW-DF2, 12% for ωB97M-V, 15% for RPBE-D3 and 17% for HSE06-D3. In 70 random cases, two searches that were at least as thorough as this one differed by over 0.05 eV in five (by up to 1.2 eV, or about 50%), and in a sixth only one of them found a minimum with the molecule whole. So a lower structure is missed in a few per cent or more. In 25 cases, 1.3 to 2 times the area moved the energy by 0.02 eV on average (1%), and 0.19 at most. In 27 cases on nine crystalline faces, a slab half as thick again moved it by 0.01 eV on average (1%) and 0.08 at most, but on rutile TiO₂(110) the thickness moved it by up to 0.3 eV (12%). ", "notes": ["This is one patch of 1.2 nm² of one glass, whose sites differ from each other and from other patches'."], "adsorption_energy_eV": {"r²SCAN+rVV10": -2.17, "rev-vdW-DF2": -1.73, "RPBE-D3": -1.83, "HSE06-D3": -2.11, "ωB97M-V": -2.24}, "agreement": "The 5 functionals agree on the sign. They span 0.51 eV, or 24% of r²SCAN+rVV10's value.", "log10_of_the_desorption_rate_per_s": {"about": "Only an estimate, which takes the binding energy for the barrier. Its prefactor of 1e16 per second is assumed, and could be off by two or three powers of ten. Each 0.1 eV of error in the energy is about another, and r²SCAN+rVV10 mostly binds too strongly, so the true rate is probably higher, and may lie outside the range. A reaction may come first.", "150 °C": {"r²SCAN+rVV10": -10, "range_over_the_functionals": [-11, -5]}, "300 °C": {"r²SCAN+rVV10": -3, "range_over_the_functionals": [-4, 1]}}, "in_r²SCAN+rVV10": {"geometry": {"about": "A bond here is a distance within 0.4 Å of the sum of two covalent radii, or 0.3 Å with H.", "binding": "2 of its N are each bonded to 1 Zn of the surface.", "bonds_to_the_surface": {"adsorbate N (which had bonds to 2 C and 1 Si) to surface Zn (which had bonds to 3 O)": {"ang": [2.13, 2.21], "bond_index_ICOBI": [0.23, 0.18]}}, "height_of_its_lowest_N_over_the_outermost_O_ang": 0.65, "its_most_changed_bonds_free_and_adsorbed_ang": {"Si–N": [[1.724, 1.797], [1.724, 1.788]], "C–N": [[1.445, 1.5], [1.448, 1.492], [1.448, 1.491], [1.445, 1.487]], "Si–C": [[1.871, 1.851], [1.871, 1.866]]}, "largest_move_in_the_slab_but_for_H_ang": {"Zn": 0.49}, "shortest_distance_to_its_periodic_images_ang": 4.71}, "parts_of_the_energy_eV": {"straining_the_slab": 0.8, "straining_the_adsorbate": 0.66, "between_its_periodic_images_without_the_slab": -0.01, "joining_the_two_in_those_shapes": -3.62}, "rVV10's_term_within_the_whole_eV": -0.66, "bader_charges_e": {"net_on_the_adsorbate's_atoms": 0.21, "at_its_closest_bonds_before_and_after": {"adsorbate N (which had bonds to 2 C and 1 Si)": [-1.53, -1.47], "surface Zn (which had bonds to 3 O)": [1.28, 1.28]}}, "dipole_of_the_free_adsorbate_debye": 0.06, "shift_of_the_vacuum_level_on_adsorption_eV": -1.91, "other_relaxed_structures": [{"binding": "1 of its N is bonded to 1 Ga of the surface.", "closest_bonds": ["adsorbate N (which had bonds to 2 C and 1 Si) to surface Ga (which had bonds to 4 O), 2.11 Å"], "energy_from_the_same_zero_eV": -1.73}], "structure": {"about": "In Å, from the slab's nearest atom, with z along the outward normal.", "cell_ang": [[10.829, 0.0, 0.0], [0.318, 10.751, 0.0], [0.0, 0.0, 32.0]], "adsorbate": ["Si 1.57 -0.39 2.97", "C 1.30 -0.29 4.81", "H 2.16 -0.69 5.34", "H 1.20 0.76 5.11", "H 0.42 -0.82 5.16", "C 3.00 0.69 2.50", "H 2.71 1.75 2.57", "H 3.34 0.48 1.48", "H 3.84 0.52 3.17", "C -1.17 -0.49 2.64", "N 0.08 0.15 2.13", "C -0.09 1.62 2.36", "H -1.19 -1.56 2.43", "H -1.29 -0.31 3.71", "H -2.02 -0.04 2.12", "H -1.02 1.94 1.88", "H 0.73 2.20 1.95", "H -0.19 1.82 3.44", "C 1.13 -3.08 3.20", "N 2.00 -2.07 2.53", "C 3.41 -2.37 2.94", "H 0.10 -2.98 2.87", "H 1.18 -2.96 4.29", "H 1.47 -4.08 2.94", "H 4.10 -1.75 2.38", "H 3.62 -3.41 2.72", "H 3.55 -2.22 4.02"], "nearest_atoms_of_the_slab": ["Zn 0.00 0.00 0.00", "O -1.92 -3.10 1.13", "Zn 2.19 -2.58 0.39", "O 2.30 3.75 1.48", "O 1.08 -4.09 0.50", "O 3.14 1.33 -0.86", "O 3.97 -2.12 -0.09", "O 0.33 1.81 -0.52", "Zn 3.29 -0.53 -0.89", "O -1.88 -0.27 -0.54", "In 3.74 2.92 0.30", "Ga -2.31 -2.02 -0.32", "Ga -0.79 3.23 -0.88", "Ga -0.76 -4.13 0.17", "O -2.52 2.71 -0.88", "Ga 1.39 -5.87 0.23", "O -0.20 4.76 -0.03", "O 1.27 -1.26 -0.90", "O 5.68 3.18 0.60"]}}, "orbital_levels_from_the_vacuum_eV": {"about": "A thin slab's edges differ from a thick crystal's, and may be those of either face. An empty level within 1.2 eV of the vacuum is left out.", "r²SCAN+rVV10": {"clean_slab_over_the_whole_zone": {"highest_filled": -7.22, "lowest_empty": -5.28}, "free_adsorbate": {"highest_filled": -4.92}, "with_the_adsorbate_on_the_mesh": {"highest_filled": -5.37, "lowest_empty": -3.35, "shares_of_those_on_the_adsorbate": [0.02, 0.02]}}, "HSE06": {"clean_slab_over_the_whole_zone": {"highest_filled": -8.01, "lowest_empty": -4.99}, "free_adsorbate": {"highest_filled": -5.62}, "with_the_adsorbate_on_the_mesh": {"highest_filled": -6.23, "lowest_empty": -3.05, "shares_of_those_on_the_adsorbate": [0.02, 0.02]}}}, "runs_below": "They are those on the slab with its adsorbate, and any that ran out of memory. The references' had like inputs, and are left out with their warnings. The first steps were stopped after six on purpose, which the DFT code can call a failure.", "run_times": ["relaxations with a learned potential, and not DFT (120 atoms): 53 s on one shared H100.", "search for poses with the learned potential PET-MAD-S 1.6.0 and D3 (120 atoms): 1,324 s on 16 vCPUs (AMD EPYC).", "r²SCAN+rVV10 first steps from several poses in the DFT code, 3 runs (120 atoms): 316 to 520 s each on 8 vCPUs (AMD EPYC, Intel Xeon).", "r²SCAN+rVV10 relaxation, 3 runs (120 atoms): 52 to 576 s each on 8 vCPUs (Intel Xeon).", "r²SCAN+rVV10 single point, 3 runs (120 atoms): 102 to 182 s each on 8 vCPUs (AMD EPYC, Intel Xeon).", "rev-vdW-DF2 and RPBE single points (120 atoms): 45 s on 8 vCPUs (AMD EPYC).", "HSE06 single point (120 atoms): 416 s on 8 vCPUs (Intel Xeon).", "run in the DFT code that needed more memory: 566 s on 8 vCPUs (AMD EPYC).", "ωB97M-V single point (120 atoms): 717 s on 16 vCPUs (Intel Xeon)."]}